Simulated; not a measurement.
{"formula": "Ba3Pt7Ag2", "space_group": "R-3m", "property": "relaxed structure and formation energy", "method": {"name": "r²SCAN", "program": "our DFT code", "known_error": "On alloys and other crystals with few anions or none in our tests, it missed measured formation enthalpies by 0.05 eV per atom and volumes by 1.5% on average. Its competing phases and elements may have used any of our builds. Put on one zero, their energies agreed within 0.13 meV per atom in nine of ten, but about one magnetic run in fifty ended in another state."}, "notes": ["A learned potential took the relaxation's first steps, and DFT finished it. No distortion of lower symmetry was looked for, except any that an order of spins or orbitals brings, so the crystal may be unstable against one.", "The values with spin–orbit coupling rest on a further run, with no atom moved. All the others leave it out. In our tests on six compounds, our DFT code and VASP differed by 0.01 eV per atom on average in the coupling's effect on the formation energy.", "The hull is built from a list of measured and predicted phases of these elements, in the same method. Most of those were relaxed by a learned potential and then loosely by DFT, which in a few left the potential's cell as it was.", "In our tests the cohesive energies of 22 transition metals missed by 0.4 eV per atom on average, and a compound carries its elements' errors in proportion.", "The states at the Fermi level are averaged over about 0.1 eV.", "A label such as Ba1 counts that element's sites, in the structure's order.", "The formation energy is relative to bcc Ba, fcc Pt and fcc Ag.", "Our list of phases has no other structure of this formula, so none was compared."], "values": {"formation_energy_eV_per_atom": -0.671, "energy_above_hull_meV_per_atom": 0, "cohesive_energy_eV_per_atom": 4.97, "band_gap_eV": 0.0, "states_at_fermi_level_per_eV_per_atom": 0.4, "unenhanced_sommerfeld_coefficient_mJ_per_K2_per_mol_of_atoms": 0.94, "density_g_per_cm3": 13.28, "volume_Å3_per_atom": 20.77, "magnetic_order": "none", "formation_energy_with_spin_orbit_eV_per_atom": -0.631, "band_gap_with_spin_orbit_eV": 0.0, "states_at_fermi_level_with_spin_orbit_per_eV_per_atom": 0.43, "dimensions_of_bonding": 3, "is_polar": false, "nearest_neighbours_Å": {"Pt–Ag": 2.78, "Pt–Pt": 2.8, "Ba–Pt": 3.21, "Ba–Ag": 3.24}, "neighbours": {"Ba1": "6 Ag at 3.24 Å, 12 Pt at 3.61 Å and 2 Ba at 3.84 Å", "Ba2": "12 Pt (6 at 3.21, 3 at 3.32 and 3 at 3.42 Å) and 4 Ba (3 at 3.55 and 1 at 3.84 Å)", "Pt1": "6 Pt at 2.81 Å and 6 Ba at 3.32 Å [icosahedron]", "Pt2": "2 Ag at 2.78 and 2.80 Å, 5 Pt (2 at 2.80, 1 at 2.81 and 2 at 2.82 Å) and 5 Ba (2 at 3.21, 1 at 3.42 and 2 at 3.61 Å) [icosahedron]", "Ag": "6 Pt (3 at 2.78 and 3 at 2.80 Å), 3 Ba at 3.24 Å and 3 Ag at 3.24 Å"}, "lowest_mixture_of_other_formulas": [{"formula": "BaPt2", "space_group": "Fd-3m", "share_of_atoms": 0.667, "formation_energy_eV_per_atom": -0.863, "structure_is_from": "the Materials Project"}, {"formula": "BaPt5", "space_group": "P6/mmm", "share_of_atoms": 0.167, "formation_energy_eV_per_atom": -0.566, "structure_is_from": "the Materials Project"}, {"formula": "Ag", "share_of_atoms": 0.167}], "energy_above_that_mixture_meV_per_atom": -1}, "structure": {"cell": {"a": 5.619, "c": 27.349}, "sites": [["Ba", "3a", 0, 0, 0], ["Ba", "6c", 0, 0, 0.1402], ["Pt", "3b", 0, 0, 0.5], ["Pt", "18h", 0.1661, 0.8339, 0.2502], ["Ag", "6c", 0, 0, 0.3329]], "relaxed_in": "r²SCAN", "before_relaxation": {"source": "a calculated one from the Alexandria database", "space_group": "R-3m", "cell": {"a": 5.679, "c": 27.557}, "sites": [["Ba", "3a", 0, 0, 0], ["Ba", "6c", 0, 0, 0.1404], ["Pt", "3b", 0, 0, 0.5], ["Pt", "18h", 0.1662, 0.8338, 0.25], ["Ag", "6c", 0, 0, 0.3329]]}}, "notes_on_the_results": {"notes": ["No lower state came from starting with parallel spins."]}, "run_times": {"relaxation_and_ground_state": ["The learned potential PET-MAD, first guess at the structure, which DFT may not use (12 atoms): 11 s on 4 vCPUs (Intel Xeon).", "Our DFT code, r²SCAN single point, 5 runs (12 atoms): from 13 s (32 k-points, spin-polarised) to 25 s (196 k-points, spin-polarised, light settings) on 4 vCPUs (AMD EPYC), summing to 97 s.", "Our DFT code, r²SCAN relaxation (12 atoms, 196 k-points, 5 steps): 12 s on 16 vCPUs (AMD EPYC).", "Our DFT code, r²SCAN single point with band energies (12 atoms, 196 k-points, bands at 98 k-points): 12 s on 16 vCPUs (AMD EPYC).", "Our DFT code, r²SCAN single point with density of states (12 atoms, 108 k-points, 864-point k-mesh for the density of states): 14 s on 16 vCPUs (AMD EPYC).", "Our DFT code, r²SCAN+SOC single point with density of states (12 atoms, 108 k-points, 864-point k-mesh for the density of states): 42 s on 16 vCPUs (AMD EPYC).", "Together these used 29 vCPU-minutes."]}}